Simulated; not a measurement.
{"formula": "AlP", "space_group": "F-43m", "property": "relaxed structure and ground state", "method": {"name": "r²SCAN+rVV10", "program": "dft", "in_general": "The crystal is relaxed with density functional theory in a plane-wave PAW code, using r²SCAN+rVV10, with spin. That is r²SCAN, a meta-GGA functional, with the nonlocal rVV10 term for dispersion forces. DFT starts from a learned potential's guess (PET-MAD or PET-OMat) where that lies near the starting structure, and from the starting structure too where the guess goes far. A few collinear magnetic orders are tried wherever a moment survives, and the relaxation keeps the starting symmetry unless such an order lowers it. All this is at 0 K, for perfectly ordered crystals, without zero-point energy, spin–orbit coupling or a Hubbard U."}, "values": {"volume_Å3_per_atom": 20.46, "density_g_per_cm3": 2.35, "formation_energy_eV_per_atom": -0.729, "cohesive_energy_eV_per_atom": 4.37, "band_gap_eV": 1.87, "least_direct_gap_eV": 3.92, "magnetic_order": "none"}, "structure": {"cell": {"a": 5.47}, "sites": [["Al", "4a", 0, 0, 0], ["P", "4c", 0.25, 0.25, 0.25]], "relaxed_in": "r²SCAN+rVV10", "starting_structure": "a measured one from the Crystallography Open Database", "before_relaxation": {"space_group": "F-43m", "cell": {"a": 5.451}, "sites": [["Al", "4a", 0, 0, 0], ["P", "4c", 0.25, 0.25, 0.25]]}}, "measured": ["Measured at an unlisted temperature: a = 5.451 Å (Wyckoff, Crystal Structures, volume 1, 1963; COD 9008831). That cell is probably in the old kX units, and so may be 0.2% too short. The relaxed volume is 1.1% larger."], "notes_on_the_results": {"notes": ["Relaxed AlP: space group F-43m, 2 atoms in the primitive cell, 20.46 Å³ per atom, 2.35 g/cm³", "Neighbours: Al has 4 P at 2.37 Å [AlP₄ tetrahedron]. P has 4 Al at 2.37 Å. The shortest Al–Al distance is 3.87 Å.", "Formation energy: −0.729 eV per atom, from fcc Al (space group Fm-3m) and black P (space group Cmce; measured enthalpies start from red P or else from white P, which lies higher).", "Cohesive energy: 4.37 eV per atom, from free atoms. The elements' own are Al 3.74, P 3.55.", "Magnetism: no moments survive from a start with parallel spins.", "Band gap (r²SCAN+rVV10): 1.87 eV, indirect, from Γ to X. The least direct gap is 3.92 eV, at Γ."]}, "run_times": {"this_calculation": ["The learned potential PET-MAD, first guess at the structure, which DFT may not use (2 atoms): 13 s on 4 vCPUs (AMD EPYC).", "r²SCAN+rVV10 single point, 2 runs (2 atoms): 2 s (1,024 k-points) and 3 s (6×6×6 k-mesh, spin-polarised) on 4 vCPUs (Intel Xeon).", "r²SCAN+rVV10 relaxation (2 atoms, 6×6×6 k-mesh, 4 steps): 3 s on 4 vCPUs (Intel Xeon).", "r²SCAN+rVV10 single point with band energies, 4 runs (2 atoms, 6×6×6 k-mesh): from 1 s (bands at 11 k-points) to 4 s (bands at 68 k-points) on 4 vCPUs (Intel Xeon), summing to 8 s.", "Together these used 1.9 vCPU-minutes."]}}